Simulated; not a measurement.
{"formula": "Cu5Sn", "space_group": "C2/m", "property": "plasma frequency and Fermi velocity", "method": {"name": "r²SCAN", "program": "The DFT code and BoltzTraP2 26.3.1", "known_error": "In our tests on 28 metals, its plasma frequencies missed the measured ones by 13% in the median and were mostly too high, most of all in the magnets Fe and FeSn, at 1.7 and 2.6 times the measured."}, "notes": ["BoltzTraP2 interpolated the bands from 741 irreducible k-points. The sums over the Fermi surface are at 300 K, without spin–orbit coupling. The plasma frequency is Drude's, unscreened. All electrons are taken to have one mean free path λ, which isn't calculated. Correlations that make electrons heavier are left out.", "The remaining notes are on the crystal's structure and ground state.", "r²SCAN puts grey tin, the reference for Sn, about 0.1 eV per atom too far below white tin, the metal (against the real difference in Mehl et al., arXiv:2010.07168). So a metal's formation energy can be about 0.1 eV too high for each Sn atom, as our fit to measured intermetallics also finds, with a wide scatter. That changes its energy above the hull only where elemental Sn is a competing phase."], "values": {"plasma_frequency_eV": 7.9, "rms_fermi_velocity_1e5_m_per_s": 10.5, "resistivity_times_mean_free_path_1e-16_ohm_m2": 8.48, "lowest_plasma_frequency_eV": 7.47, "highest_plasma_frequency_eV": 8.22, "resistivity_times_mean_free_path_along_best_axis_1e-16_ohm_m2": 8.19, "resistivity_times_mean_free_path_along_worst_axis_1e-16_ohm_m2": 8.96}, "structure": {"cell": {"a": 8.306, "b": 3.738, "c": 5.345, "beta": 108.03}, "sites": [["Cu", "2a", 0, 0, 0], ["Cu", "4i", 0.3285, 0, 0.1515], ["Cu", "4i", 0.3341, 0, 0.6857], ["Sn", "2c", 0, 0, 0.5]], "relaxed_in": "r²SCAN", "starting_structure": "a calculated one from the Alexandria database"}, "ground_state": {"method": "r²SCAN", "program": "dft", "energy_above_hull_meV_per_atom": 48, "magnetic_order": "none"}, "notes_on_the_results": {"notes": ["The plasma frequency is 8.22 eV normal to the ab plane, 7.98 along b and 7.47 along a, with a root mean square of 7.90. On their own k-mesh, these sums have 0.29 states per eV and atom at the Fermi level.", "The resistivity times λ is 8.19 × 10⁻¹⁶ Ω m² at 9° from the normal to the ab plane, 8.33 along b and 8.96 at 9° from a, with a harmonic mean of 8.48.", "The remaining notes are on the crystal's structure and ground state.", "Another structure of this formula, one from our own calculations in space group P-62m, lies 6 meV per atom below the crystal."]}, "run_times": {"this_property": ["r²SCAN single point with band energies (6 atoms, 576 k-points, bands at 262 k-points): 24 s on 4 vCPUs (AMD EPYC).", "r²SCAN single point with band energies, 2 runs (6 atoms, 576 k-points): 11 s (bands at 741 k-points) and 13 s (bands at 320 k-points) on 16 vCPUs (AMD EPYC).", "BoltzTraP2, band interpolation and Boltzmann transport, 2 runs (6 atoms, 4 bands): 9 s (262 irreducible k-points) and 12 s (741 irreducible k-points) on 4 vCPUs (AMD EPYC).", "Together these used 9.4 vCPU-minutes."]}}